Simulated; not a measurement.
{"formula": "La3FeAlS7", "space_group": "P6_3", "property": "barrier to an ion's migration", "of": {"ion": "S", "charge": -2, "mechanism": "vacancy", "path": "the easiest that leads in all three directions"}, "method": {"name": "r²SCAN in a supercell, on paths from nudged elastic bands in the learned potential PET-OMat", "program": "The DFT code, with UPET 0.3.1 and ASE 3.30 for the paths", "known_error": "For doubly charged ions in magnets we have compared only two barriers with measurements, and r²SCAN+U was within the measured range for Co in CoO, and 0.4 eV above it for Ni in NiO, where half of that came from a saddle that ended in a higher electronic state."}, "notes": ["The barrier is the least energy, above the lowest form of one isolated vacancy, at which the hops that were found join into one network in three directions. The energy to make the vacancy, its binding to other defects, and zero-point motion are left out.", "The supercell has 96 atoms and repeats every 11.9 Å, with the crystal's lattice held. The vacancy is made by removing S²⁻, against a uniform background charge, so no polaron goes with it.", "The potential's own figures come from structures that the learned potential PET-OMat relaxed and DFT didn't. The potential was trained on PBE, and has no notion of charge.", "The limiting hop is that of DFT's path, and needn't be the one that sets the potential's own barrier.", "PET-OMat takes no spins as input, and learned mostly from parallel ones.", "An element's sites are numbered in the order in which the structure lists them.", "The search follows a limited number of forms and hops, and can miss a lower path.", "Fixed settings of the search for hops, unless a run says otherwise: BFGS relaxes the defect's forms to 0.015 eV/Å or for 150 steps, whichever comes first. Each hop is first relaxed halfway along, in up to 5 of the roomiest ways past the atoms in between. Only hops that may bear on a barrier, and a few more, get a band, by one of those ways. Another way gets one only if its middle lies below that band's top, so a lower way can be missed. A band starts with 5 to 9 images between its ends, and has springs of 1 eV/Å² and the improved tangent. FIRE moves it to 0.3 eV/Å or for 25 steps, and then, with its top image climbing and looser limits for the others, to 0.04 eV/Å or for 80 steps. A band that passes a resting place is split there. A top image that hasn't settled is then moved on its own, by BFGS. A hop is given up if its ends relax to other places, if over 0.12 eV/Å is left on its top image, or if an atom jumps over 2.2 Å between images. In a larger cell BFGS relaxes each form and saddle to 0.01 eV/Å or for 110 steps, with a saddle kept from moving along its unstable mode, or along its band if none is found. It counts as lost there if its fastest atom's distance to one of its 4 nearest neighbours changes by over 0.3 Å. Any band still running 120 minutes into the search is stopped, and so is any relaxation at 180 minutes.", "Fixed settings of the denser bands in PET-OMat: up to 12 hops that still have no saddle, and may decide the easiest path or the barrier that was asked for, get such bands from two starts, and keep the lower. Those have 7 to 35 images between their ends, whatever number the run has set, and springs of 5 eV/Å². FIRE moves them whole for up to 250 steps, and only then do their top images climb, by BFGS. They are given up 220 minutes into the search, and in this potential the search's other two limits on time are 180 minutes longer than usual.", "Fixed settings of DFT's correction of a hop: it takes up to 10 quasi-Newton steps, which start from the potential's force constants and move no atom over 0.2 Å. They end once the next is predicted to change the energy by under 0.02 eV, or 0.06 after the last that is allowed, and that change is added. A saddle whose first forces reach 0.15 eV/Å (rms) is also tested by a step off it, if any step is left.", "The remaining notes are on the crystal's structure and ground state.", "r²SCAN can choose the wrong magnetic order, or give one to a crystal that really has none."], "caution": "Some of these results are doubtful; see the notes after them.", "values": {"barrier_in_all_three_directions_eV": 1.18, "hops_calculated_in_DFT": [{"between": "S3 and S2", "length_Å": 3.6, "saddle_above_the_lowest_form_eV": 1.01}, {"between": "S2 and S2", "length_Å": 3.66, "saddle_above_the_lowest_form_eV": 1.08}, {"between": "S3 and S3", "length_Å": 3.59, "direction": "in the ab plane", "saddle_above_the_lowest_form_eV": 1.18}, {"between": "S3 and S2", "length_Å": 3.9, "saddle_above_the_lowest_form_eV": 1.25}], "energy_above_the_lowest_form_eV": {"S3": 0.0, "S2": 0.34}, "neighbours_of_the_moving_ion": {"at_the_limiting_saddle": "1 Al at 2.19 Å and 1 La at 2.69 Å", "nearest_other_atom_there": "S at 3.21 Å", "nearest_Al_when_it_is_on_its_lattice_site": "1 at 2.25 Å"}, "by_the_learned_potential_alone": {"barrier_in_all_three_directions_without_size_correction_eV": 1.06, "energies_along_the_limiting_hop_without_size_correction_eV": [0.02, 0.17, 0.71, 1.07, 0.76, 0.63, 0.7, 0.87, 0.41, 0.05, 0.06, 0.13, 0.05, 0.04], "limiting_hop_bows_by_Å": 0.1}}, "structure": {"cell": {"a": 10.193, "c": 6.088}, "sites": [["La", "6c", 0.1406, 0.3738, 0], ["Fe", "2a", 0, 0, 0.2927], ["Al", "2b", "1/3", "2/3", 0.4209], ["S", "2b", "1/3", "2/3", 0.7849], ["S", "6c", 0.0871, 0.2284, 0.5481], ["S", "6c", 0.1014, 0.5815, 0.2764]], "relaxed_in": "r²SCAN", "starting_structure": "a calculated one from the Materials Project"}, "ground_state": {"method": "r²SCAN", "program": "dft", "energy_above_hull_meV_per_atom": 0, "magnetic_order": "antiferromagnetic", "kind_of_order_is_decided_in_this_method": false}, "notes_on_the_results": {"notes": ["In PET-OMat the perfect supercell is slightly unstable: relaxed from small random shifts, its atoms end up to 0.21 Å from their sites, and its energy falls by 1.3 meV per atom, or 0.12 eV in all. The hops are those of the distorted supercell, with one of each kind standing for the rest, though sites that should be alike differ by 0.04 eV.", "As the potential relaxes it in this supercell, without DFT, the vacancy is lowest at S3 (1 atom of Al has moved 1.2 Å). It is 0.13 eV higher at S2 and 1.36 eV higher at S1.", "The potential, which knows no charge, moves atoms of another element by over 0.7 Å, so DFT also started the charged vacancy without that move. From both starts DFT left those atoms in the same places, to within 0.6 Å, though these needn't be where the potential put them.", "The path passes a resting place that DFT didn't calculate, and that the potential, on a structure that it alone relaxed, puts within 0.05 eV of the lowest form. If DFT had it lower than that form, the barrier would be higher by the difference.", "The barrier isn't corrected for the strain between the defect and its periodic copies, which is often worth 0.1 eV. The potential's correction, from a cell of 288 atoms (20.4 Å), wasn't applied, since the potential misses r²SCAN's energy for a form or saddle here by over 0.2 eV. With the larger cell's energies, the potential's own barrier would go from 1.06 to 0.99 eV. No elastic band was run there, and its forms and saddles were only relaxed again, so one of them may have turned into another.", "In the potential, and before any correction for the cell's size, the limiting hop has a resting place on the way, 0.44 eV below the saddle.", "The supercell's net moment is 0.0 μB with the vacancy at rest, and 0.0 at the saddle. Each was started from one pattern of spins, and other states of the spins or orbitals, which weren't searched, could shift the barrier.", "On the potential's vacancy and saddle, r²SCAN found forces of 0.38 eV/Å (rms). Relaxing them in r²SCAN moved atoms by up to 0.42 Å. That took 6 steps for the vacancy and 8 steps for the saddle.", "Of 15 candidate hops, the potential has a finished band for 8. With no correction for the cell's size, it has the limiting hop's top at 1.07 eV. The lowest hops that this calculation left to the potential are one from S2 to S2, of 3.52 Å in the ab plane, with its top at 0.54 eV; one from S2 to S2, of 3.66 Å, at 1.07 eV; one from S3 to S3, of 3.59 Å, at 1.49 eV. Those with no finished band include one from S3 to S2, of 3.62 Å, whose roughly relaxed middle lies at 1.40 eV.", "The easiest path, which crosses the crystal along c, takes 1.08 eV, by a calculation that rests partly on structures which only the potential relaxed.", "In the supercell the potential has 0.82 eV for the saddle that limits its own easiest path, and on the same structures, with no atom moved, a second potential, MACE-MPA-0, has 0.83 eV.", "The remaining notes are on the crystal's structure and ground state.", "The magnetic order is undecided, since the states that were compared may fill their orbitals differently.", "A distortion to a lower symmetry strains the crystal by up to 0.6% and shifts atoms by up to 0.04 Å, which is averaged out in the structure that is given.", "Without a U, the gap in r²SCAN of a compound with moments on an open d shell can be several times too narrow."]}, "run_times": {"this_property": ["The learned potential PET-OMat, relaxations and nudged elastic bands for a vacancy's hops, then single points of the smaller cell in MACE-MPA-0 (95 atoms, at least 8 paths, minima and saddles relaxed again with 287 atoms): 15 min on 16 vCPUs (AMD EPYC).", "The learned potential PET-OMat, finite-difference Hessian to precondition DFT's steps, 7 runs (95 atoms): 61 to 75 s each on 4 vCPUs, summing to 8.1 min.", "r²SCAN single point, 60 runs (95 atoms, 3 k-points, spin-polarised, charged cell): 47 s to 8.3 min each on 16 vCPUs, summing to 2.3 h.", "Together these used 42 vCPU-hours."]}}